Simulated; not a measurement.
{"formula": "YCuZn3", "space_group": "Cmcm", "property": "optical response and colour of a metal", "method": {"name": "r²SCAN", "program": "dft", "known_error": "In our tests on 21 metals, its reflectance near 633 nm missed the measured one by 4 percentage points in the median, but by 19 to 28 in copper, TiN and AuAl₂, and in an earlier test by 38 in VN."}, "notes": ["The spectrum is that of independent particles, without local fields or spin–orbit coupling. The free electrons' damping isn't calculated, but taken as 0.1 eV. The transitions between bands are smeared by 0.1 eV, and their lifetimes, which would smooth peaks and dips, are left out.", "A reflectance is a flat surface's at normal incidence, and the colour is that of its mirror reflection in daylight. They and ε are means over polarisations. The film is free-standing and has that mean ε, and the sunlight is AM1.5G. The sphere is far smaller than the wavelength, and a value for a range is a mean over photon energy.", "r²SCAN puts the filled d bands of Cu too high, so any transitions from them begin too low, in a true metal by some tenths of an eV.", "The lowest plasmon is taken as the first energy at which ε₁ rises through zero with an ε₂ under 2, or under 5 if that zero is sharp. The strongest peak of energy loss can lie far higher. Over 8 eV ε₁ often grazes zero, so the plasmon can be many eV wide, and another zero could have counted. Its energy hasn't been tested against measurement."], "values": {"unscreened_plasma_energy_of_free_electrons_eV": 6.4, "least_unscreened_plasma_energy_over_polarisations_eV": 5.81, "polarisation_of_plasmon_and_onset": "along c", "lowest_plasmon_eV": 12.97, "interband_onset_eV": null, "reflectance_percent": {"450 nm": 44, "550 nm": 70, "633 nm": 79, "650 nm": 80}, "permittivity_at_633_nm": {"ε1": -13, "ε2": 6.9}, "interband_ε2": {"0.5 eV": 78, "0.75 eV": 44, "1 eV": 25, "1.25 eV": 18, "1.5 eV": 11, "2 eV": 6.1, "3 eV": 6.7, "5 eV": 6.7}, "plasmonic_quality_−ε1/ε2_at_633_nm": 1.9, "colour_CIELAB": {"L*": 86, "a*": 1, "b*": 23, "C*": 23}, "sunlight_absorbed_by_an_opaque_piece_percent": 25, "daylight_through_a_10_nm_film_percent": 49, "width_of_hyperbolic_range_eV": 0.0, "absorption_of_a_small_sphere_in_water_um2_per_um3": {"400 to 700 nm": 31, "700 to 1350 nm": 2.3}, "mean_interband_ε2_from_800_to_2500_nm": 31}, "structure": {"cell": {"a": 5.656, "b": 10.731, "c": 5.657}, "sites": [["Y", "4c", 0, 0.2485, 0.25], ["Cu", "4c", 0, 0.6404, 0.25], ["Zn", "4c", 0, 0.8624, 0.25], ["Zn", "8e", 0.2604, 0, 0]], "relaxed_in": "r²SCAN", "starting_structure": "a calculated one from the Alexandria database"}, "ground_state": {"method": "r²SCAN", "program": "dft", "energy_above_hull_meV_per_atom": 54, "magnetic_order": "none"}, "notes_on_the_results": {"notes": ["The free electrons' plasma energy is 6.40 eV (6.6 along a, 5.8 along b and 6.7 along c). The plasmon is given for light polarised along c, where the crystal conducts best. That polarisation's ε₁ first rises through zero at 3.30 eV, but with an ε₂ of 6.9 that is too damped to count as a plasmon. The lowest zero that is sharp, or has little loss, is the plasmon at 12.97 eV.", "Up to 8 eV, the mean ε₂ of the transitions between bands has a local peak of 11 at 4.0 eV. For light polarised along c, the ε₂ of the transitions between bands is already over 1 at 0.3 eV, the lowest energy that is looked at, so no onset is given. A clear window, in which it stays under 1 just above the plasmon, is looked for only where the plasmon lies under 5 eV.", "At 633 nm, depending on the polarisation, it reflects 81% along a, 77% along b and 81% along c, a contrast of 4 points.", "Between 0.5 and 5 eV, a small sphere of it in water absorbs with its most prominent peak at 2.73 eV, where its cross-section for each volume is 45 μm² per μm³ and ε is −3.4 + 5.6i for the polarisation that absorbs most. By 5 eV that cross-section has risen further, to 81. The sphere's plasmon needs ε₁ near −3.5 and a small ε₂.", "From 2.55 eV to 3.29 eV, ε₁ is negative for one polarisation and positive for another, and that is the widest of several such stretches. But to count as hyperbolic it has to be larger in size than ε₂ in both, and no such range is 0.05 eV wide. Within that stretch it comes nearest at 3.05 eV, where ε is −1.3 + 6.3i along a, 1.8 + 8.1i along b and −1.4 + 6.3i along c."]}, "run_times": {"this_property": ["r²SCAN single point with independent-particle optics (10 atoms, 320 k-points, 80-point k-mesh for the optics, 130 bands, k·p interpolation between the k-points): 84 s on 4 vCPUs (AMD EPYC)."]}}